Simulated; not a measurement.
{"formula": "BaSr3Ti4O12", "space_group": "I4mm", "property": "surface energy and band edges", "of": {"face": "(1 0 1)", "terminations": ["half a plane of O, with BaSrTi2O2 at 1.36 Å beneath it as cut", "half a plane of O, with Sr2Ti2O2 at 1.44 Å beneath it as cut"]}, "method": {"name": "r²SCAN on a slab", "program": "dft"}, "notes": ["Those differ slightly, which adds to the error of any difference between the runs, and can by itself fail a check.", "The cut leaves half of one plane on each side, and a face that ends in a whole plane can have very different values.", "The cut breaks 20.6 Sr–O (2.71 to 2.87 Å), 9.1 Ti–O (1.96 to 2.10 Å) and 6.9 Ba–O (2.77 Å) bonds per nm², for the two new faces together.", "The slab's two sides differ, so its energy and stress are their means, and any pair of numbers is in the order of the terminations.", "The slab is bare and stoichiometric. A learned potential (PET-OMat) chose its cut.", "The remaining notes are on the crystal's structure and ground state.", "The gap in r²SCAN is typically 20 to 30% too narrow, by our tests."], "caution": "Some of these results are doubtful; see the notes after them.", "values": {"mean_surface_energy_J_per_m2": null, "ionisation_energy_eV": null, "electron_affinity_eV": null}, "structure": {"cell": {"a": 7.844, "c": 7.927}, "sites": [["Ba", "2a", 0, 0, 0.0004], ["Sr", "2a", 0, 0, 0.4955], ["Sr", "4b", 0, 0.5, 0.4962], ["Ti", "8c", 0.2497, 0.2497, 0.744], ["O", "8c", 0.2472, 0.2472, 0.5089], ["O", "8d", 0.2512, 0, 0.2589], ["O", "8d", 0.2527, 0, 0.7565]], "relaxed_in": "r²SCAN", "starting_structure": "an ordered model of a disordered alloy, made by putting other elements into a structure from the Materials Project or the Crystallography Open Database and relaxing it with the learned potential PET-OMat", "slab": {"atoms": 60, "thickness_A": 16.7, "surface_cell": {"a": 6.82, "b": 6.82, "gamma": 70.2}}}, "ground_state": {"method": "r²SCAN", "program": "dft", "energy_above_hull_meV_per_atom": 5, "magnetic_order": "none"}, "notes_on_the_results": {"notes": ["As cut, the slab has an electric field inside, from a polar cut or from charge that passes between its sides, and it wasn't relaxed. Another termination of this face needn't have one. Such a field tilts a slab's levels, and makes its energy depend on its thickness. So its figures are unreliable, and none is given as a value."], "on_the_method": {"known_error": "None applies, since it gives no value."}}, "run_times": {"this_property": ["The learned potential PET-OMat, first guess at the structure, which DFT may not use (20 atoms): 9 s on 4 vCPUs (Intel Xeon).", "The learned potential PET-OMat, screening and relaxations of candidate slabs, 5 runs (at most 128 atoms): from 66 s (1 face) to 5.2 min (13 faces) on 16 vCPUs, summing to 11 min.", "r²SCAN single point, 16 runs: from 22 s (60 atoms, 9 k-points, cell with vacuum) to 2.6 min (60 atoms, 64 k-points, cell with vacuum) on 16 vCPUs (AMD EPYC), summing to 14 min.", "r²SCAN single point, 7 runs: from 12 s (20 atoms, 45 k-points) to 46 s (60 atoms, 4 k-points, cell with vacuum) on 4 vCPUs (AMD EPYC), summing to 3.1 min.", "r²SCAN relaxation in a fixed cell, 6 runs (9 k-points, cell with vacuum): from 40 s (60 atoms, 7 steps) to 1.8 min (100 atoms, 8 steps) on 16 vCPUs (AMD EPYC), summing to 6.5 min.", "r²SCAN single point with band energies, 3 runs (9 k-points, cell with vacuum): from 62 s (60 atoms, bands at 20 k-points) to 2.3 min (100 atoms, bands at 16 k-points) on 16 vCPUs (AMD EPYC), summing to 5.1 min.", "r²SCAN single point with band energies, 2 runs (20 atoms, bands at 1 k-point): 12 s (3×3×3 k-mesh) and 13 s (32 k-points) on 4 vCPUs (AMD EPYC).", "HSE06 single point (20 atoms, 32 k-points): 15 s on 16 vCPUs (AMD EPYC).", "HSE06 single point, 3 runs (4 k-points, cell with vacuum): from 7.0 min (40 atoms) to 16 min (60 atoms) on 16 vCPUs (AMD EPYC), summing to 36 min.", "r²SCAN single point, 2 runs (100 atoms, cell with vacuum): 2.5 min (9 k-points) and 5.3 min (49 k-points) on 16 vCPUs (AMD EPYC).", "Together these used 22 vCPU-hours.", "These runs were for 7 cuts of its faces together."]}}